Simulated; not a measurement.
{"formula": "Na2MgInF7", "space_group": "Pnma", "property": "spin–orbit splittings at the band edges", "method": {"name": "r²SCAN with spin–orbit coupling", "program": "dft", "known_error": "In our tests on 11 semiconductors with no atom heavier than tellurium, r²SCAN's split-off energies were typically 5% under the measured ones (in Carrier and Wei, arXiv:cond-mat/0403409), while its gaps are usually too narrow, and its spin splittings have had only one test against measurement (Sakano et al., arXiv:1205.3005)."}, "notes": ["The bands, and so the gap, were made self-consistent with spin–orbit coupling, with no atom moved.", "The crystal has an inversion, which with time reversal keeps every level twofold, so no band's spins are split.", "Coordinates of k are in the reciprocal axes of the conventional cell.", "The remaining notes are on the crystal's structure and ground state.", "The gap of a halide in r²SCAN is typically 25 to 35% too narrow, by our tests."], "caution": "The crystal's structure or ground state is in some doubt; see the notes after the results.", "values": {"r²SCAN_gap_without_the_coupling_eV": 5.98, "r²SCAN_gap_with_the_coupling_eV": 5.98, "valence_top_at": "zone-boundary point k = (0, 0.5, 0.5)", "conduction_bottom_at": "Γ", "valence_spin_splitting_meV": 0, "valence_spin_splitting_coefficient_α_eV_Å": 0, "conduction_spin_splitting_meV": 0, "conduction_spin_splitting_coefficient_α_eV_Å": 0}, "structure": {"cell": {"a": 10.229, "b": 7.282, "c": 7.459}, "sites": [["Na", "4a", 0, 0, 0], ["Na", "4c", 0.232, 0.25, 0.2584], ["Mg", "4b", 0, 0, 0.5], ["In", "4c", 0.2263, 0.25, 0.7321], ["F", "4c", 0.0661, 0.25, 0.4872], ["F", "4c", 0.1367, 0.25, 0.9836], ["F", "4c", 0.3451, 0.25, 0.5101], ["F", "8d", 0.1248, -0.007, 0.704], ["F", "8d", 0.1353, 0.5538, 0.3207]], "relaxed_in": "r²SCAN", "starting_structure": "a measured one from the Crystallography Open Database"}, "ground_state": {"method": "r²SCAN", "program": "dft", "energy_above_hull_meV_per_atom": 0, "magnetic_order": "none"}, "notes_on_the_results": {"notes": ["Without the coupling, neither edge is a threefold level that lies clear of the other bands, so no split-off energy is given.", "The remaining notes are on the crystal's structure and ground state.", "The crystal's relaxation moved far from the starting structure."]}, "run_times": {"this_property": ["r²SCAN+SOC single point with band energies (44 atoms, 24 k-points, with a search for the band edges over many further k-points): 36 s on 16 vCPUs (AMD EPYC)."]}}